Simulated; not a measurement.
{"formula": "Ba2SrMg9", "space_group": "R-3m", "property": "orbital make-up of the electronic states", "method": {"name": "r²SCAN, with Löwdin's projections of the states", "program": "our DFT code", "known_error": "In our tests on 61 crystals, our DFT code and VASP agreed within 0.05 eV on a centre and 1 point on a share nine times in ten, but another choice of orbitals often changes a share by 10 to 60% of itself, and typically moves a centre by 0.1 eV, or by 0.3 for an early metal's d and 0.7 for a metal's p."}, "notes": ["Our DFT code projects the states on free atoms' orbitals, made orthogonal by Löwdin's method, and our own script averages over energy, so counts and shares are approximate.", "A shell's centre is the mean energy of the middle 80% of its filled states, over all its element's atoms, and its marks are the means around their 10% and 90% points. Its count includes its share of the bonds, so a formally empty shell has one too.", "Energies are from the Fermi level, and states are counted down to −17 eV. A shell may have gaps between its marks, so its centre is a mean and needn't be a level. Weight in a distant band can pull a mark far out, and the centre too.", "Densities of states are of both spins, and are converged to about 5%, except beside narrow peaks and in dips. Those at the Fermi level are averaged over about 0.1 eV, so beside a steep edge they take in its tail.", "The empty d shells of Ba and Sr are projected on for the shares, and not for the counts.", "The d shells of Ba and Sr are wide enough to take in part of the neighbours' states, so their weight at the Fermi level can be too high.", "These states are calculated without spin–orbit coupling, which would split Ba 5p."], "caution": "Some of these results are doubtful; see the notes after them.", "values": {"filled_shells": {"Ba 5p": {"electrons_per_atom": 6.0, "centre_eV": -14.06, "lower_mark_eV": -14.3, "upper_mark_eV": -13.8}}, "states_at_the_fermi_level_per_eV_per_atom": 0.74, "mean_states_per_eV_per_atom_in_ranges_from_the_fermi_level": {"−1.5 to 0 eV": 0.56, "−0.3 to 0 eV": 0.72, "0 to 0.3 eV": 0.69, "0 to 1.5 eV": 0.57}, "shares_at_the_fermi_level_percent": {"Ba 5d": 30, "Sr 4d": 14, "the rest": 56}, "states_at_the_fermi_level_per_eV_per_atom_of_its_element": {"Ba 5d": 1.34, "Sr 4d": 1.21}}, "structure": {"cell": {"a": 6.441, "c": 31.111}, "sites": [["Ba", "6c", 0, 0, 0.1435], ["Sr", "3a", 0, 0, 0], ["Mg", "3b", 0, 0, 0.5], ["Mg", "6c", 0, 0, 0.3337], ["Mg", "18h", 0.1669, 0.8331, 0.2532]], "relaxed_in": "r²SCAN", "starting_structure": "a calculated one from the Alexandria database"}, "ground_state": {"method": "r²SCAN", "program": "our DFT code", "energy_above_hull_meV_per_atom": 31, "magnetic_order": "none"}, "notes_on_the_results": {"notes": ["Within 1.5 eV of the Fermi level the density of states, per eV and atom and averaged over about 0.1 eV, is highest (0.81) at −0.35 eV. Within 1.5 eV of the Fermi level it is lowest (0.36) at −1.25 eV.", "The rest of the states lies in shells that aren't named, such as most elements' outer s, or in no orbital, as between the atoms. At the Fermi level it is so large that the named shells are a poor description. Most metals' empty p shells aren't projected on, so their neighbours' counts and shares take in part of that weight."]}, "run_times": {"this_property": ["Our DFT code, r²SCAN single point with density of states, 2 runs (12 atoms, 7×7×7 k-mesh, 12×12×12 k-mesh for the density of states): 34 to 37 s each on 16 vCPUs (AMD EPYC).", "Of these, the runs added for the analysis of the shells (methods run: r²SCAN) used 9.1 vCPU-minutes.", "Of these, the runs added for the analysis of the Fermi level (methods run: r²SCAN) used 9.9 vCPU-minutes.", "A calculation may also rest on runs that weren't added for it."]}}